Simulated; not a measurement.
{"formula": "GaF3", "space_group": "R-3c", "property": "point defect", "of": {"defect": "F vacancy"}, "method": {"name": "DD-RSH-CAM supercell at one k-point, with the atoms held where r²SCAN left them after a search in PBEsol, and corrected for its size", "program": "VASP 6.6.1, with our DFT code for the band gap and the permittivities, and pydefect 0.10.1 for the correction", "known_error": "Seven anion vacancies' levels were 0.2 eV from measured ones on average."}, "notes": ["Charges from +1 to −1 were calculated, in a supercell of 64 atoms whose images lie 9.9 Å apart. There, at one mean-value k-point, away from Γ, VASP relaxed seven defect structures with PBEsol, and then, with r²SCAN, the best at each charge that the defect held. A relaxation stops, often at its first step in the second functional, once it is predicted to gain under 4 meV more in the first or 8 meV in the second, and that gain is counted. One that runs out of steps may have up to 50 meV left. The size correction (after Kumagai and Oba) uses a static permittivity of 5.8 to 6.6 by axis.", "In our tests on seven alkali halides, DD-RSH-CAM's gap was within 0.45 eV of the measured one in five, and 0.8 and 1.3 eV too wide in the two fluorides. So this gap may be too wide, and levels may lie nearer one edge or both than is given.", "The remaining notes are on the crystal's structure and ground state.", "The gap of a halide in r²SCAN is typically 25 to 35% too narrow, by our tests."], "structure": {"cell": {"a": 4.936, "c": 13.1}, "sites": [["Ga", "6b", 0, 0, 0], ["F", "18e", 0.3805, 0, 0.25]], "relaxed_in": "r²SCAN", "starting_structure": "a measured one from the Crystallography Open Database"}, "values": {"host_band_gap_eV": 12.08, "stable_charges": [1, -1], "transition_levels": [{"charges": "+1/-1", "above_valence_band_eV": 9.38, "below_conduction_band_eV": 2.7}]}, "ground_state": {"method": "r²SCAN", "program": "our DFT code", "energy_above_hull_meV_per_atom": 0, "magnetic_order": "none"}, "notes_on_the_results": {"notes": ["VASP then ran DD-RSH-CAM on three of the defect's structures and on the perfect cell, with the atoms held. Those are the states that were stable in r²SCAN or might become so, and the hybrid hasn't tested any other charge. The valence-band top is the perfect cell's highest level, moved by r²SCAN's step from its k-point to the true top, and the gap of 12.1 eV is DD-RSH-CAM's by our DFT code. DD-RSH-CAM's share of exact exchange falls from 100% at short range to 45% at long range, which is the inverse of the crystal's electronic permittivity, and is half way between at 0.3 Å.", "As the Fermi level rises through the gap, the defect's charge goes from +1 to −1. (+1/−1) lies 9.38 eV above the valence-band top and 2.70 eV below the conduction-band bottom. It takes more than one electron at once (negative U), and there the charge 0 lies 0.46 eV higher.", "Counting from the valence-band top, the study from r²SCAN's energies, in HSE06's gap of 7.7 eV, has (+1/−1) at 6.05 eV. That puts (+1/−1) 1.70 eV below HSE06's conduction-band bottom.", "At a charge of +1, its 2 nearest Ga (at first 1.89 Å away) move about 0.3 Å outwards. At a charge of −1, its 2 nearest Ga (at first 1.89 Å away) move about 0.55 Å inwards."]}, "run_times": {"this_property": ["Our DFT code, r²SCAN DFPT permittivity and Born charges with their ground state (8 atoms, 100 k-points, further k-points of its own for the field's response): 12 s on 4 vCPUs (AMD EPYC).", "Our DFT code, RPA@r²SCAN dielectric matrix at one q-point with its ground state (8 atoms, 9 k-points, 827 empty bands, 150 eV screening cutoff): 20 s on 4 vCPUs (Intel Xeon).", "Our DFT code, DD-RSH-CAM single point (8 atoms, 4×4×4 k-mesh): 7 s on 16 vCPUs (AMD EPYC).", "Our DFT code, DD-RSH-CAM's screened stand-in single point with band energies (8 atoms, 4×4×4 k-mesh, bands at 2 k-points): 19 s on 16 vCPUs (Intel Xeon).", "Our DFT code, r²SCAN single point (8 atoms, 100 k-points): 3 s on 4 vCPUs (AMD EPYC 9R45).", "Our DFT code, HSE06 single point with band energies (8 atoms, 4×4×4 k-mesh, bands at 2 k-points): 14 s on 16 vCPUs (Intel Xeon).", "Our DFT code, r²SCAN single point with band energies (8 atoms, 6×6×6 k-mesh, bands at 4 k-points): 5 s on 4 vCPUs (Intel Xeon).", "Our DFT code, r²SCAN DFPT Γ-point phonons, permittivity and Born charges with their ground state (8 atoms, 100 k-points, further k-points of its own for the field's response): 25 s on 4 vCPUs (AMD EPYC).", "pydefect, finite-size charge corrections, 8 runs: 1 to 2 s each on 4 vCPUs, summing to 14 s.", "Its runs, timed or not, include those on the perfect crystal, and the semilocal search for the defect's structures."]}}